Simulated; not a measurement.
{"series": "Loss of Me from TiMe3Z as a radical, in the gas", "what_changes": "the ligand Z, which stays", "about": "These values are gathered from the members' own records, and the series may have further members that aren't given here. A pair of members is compared in the methods that have both. The methods disagree on it if two put it in opposite orders, each by more than any stated margin, and it's otherwise too close to tell if one is within that margin. Signs are counted likewise. A percentage is null where the mean size is within the margin. Agreement between methods doesn't show that they're right.", "quantities": [{"quantity": "the reaction's enthalpy at 298 K, in kJ/mol", "methods_and_checks": ["Single points, in Gaussian bases, on PBE0-D3(BJ) structures, with shared vibrational and spin–orbit terms. CCSD(T) is in a triple-zeta basis, with MP2's correction to quadruple zeta. A member may never have been made. The check that follows covers only the members that are marked as within it. On 30 measured transition metals' bond enthalpies (nearly all to F, Cl or methyl, and none of them to Zr or Hf), ωB97M-V is off by a mean of 18 kJ/mol (4.8%), and passes the marks that were set beforehand."], "members": [{"member": "TiCpMe3 (Z = Cp)", "note": "It's within the check.", "ωB97M-V": 226.3, "PBE0-D3(BJ)": 227.2, "r²SCAN-D4": 236.3, "ωB97M(2)": 241.1, "CCSD(T)": 242.3}, {"member": "Ti(MeCp)Me3 (Z = MeCp, methylcyclopentadienyl)", "note": "It's within the check.", "ωB97M-V": 228.0, "PBE0-D3(BJ)": 228.8, "r²SCAN-D4": 237.1, "ωB97M(2)": 243.0, "CCSD(T)": 243.8}, {"member": "TiMe4 (Z = Me)", "note": "It's within the check.", "ωB97M-V": 255.4, "PBE0-D3(BJ)": 255.0, "r²SCAN-D4": 262.1, "ωB97M(2)": 264.1, "CCSD(T)": 267.8}], "agreement": {"margin": 4.0, "all methods": {"on_each_member's_sign": {"agree": 3, "disagree": 0}, "on_each_pair's_order": {"agree": 2, "disagree": 0, "too_close_to_tell": 1}}, "PBE0-D3(BJ) against ωB97M-V": {"on_each_member's_sign": {"agree": 3, "disagree": 0}, "on_each_pair's_order": {"agree": 2, "disagree": 0, "too_close_to_tell": 1}, "mean_difference": 0.433, "mean_absolute_difference_as_percent_of_the_mean_size": 0.3, "mean_absolute_difference_in_changes_between_members_as_percent_of_their_mean_size": 4.5}, "r²SCAN-D4 against ωB97M-V": {"on_each_member's_sign": {"agree": 3, "disagree": 0}, "on_each_pair's_order": {"agree": 2, "disagree": 0, "too_close_to_tell": 1}, "mean_difference": 8.6, "mean_absolute_difference_as_percent_of_the_mean_size": 3.6, "mean_absolute_difference_in_changes_between_members_as_percent_of_their_mean_size": 11.3}, "ωB97M(2) against ωB97M-V": {"on_each_member's_sign": {"agree": 3, "disagree": 0}, "on_each_pair's_order": {"agree": 2, "disagree": 0, "too_close_to_tell": 1}, "mean_difference": 12.8, "mean_absolute_difference_as_percent_of_the_mean_size": 5.4, "mean_absolute_difference_in_changes_between_members_as_percent_of_their_mean_size": 21.6}, "CCSD(T) against ωB97M-V": {"on_each_member's_sign": {"agree": 3, "disagree": 0}, "on_each_pair's_order": {"agree": 2, "disagree": 0, "too_close_to_tell": 1}, "mean_difference": 14.7, "mean_absolute_difference_as_percent_of_the_mean_size": 6.2, "mean_absolute_difference_in_changes_between_members_as_percent_of_their_mean_size": 12.4}}}, {"quantity": "the length of the bond that breaks, in Å", "methods_and_checks": ["Relaxed in PBE0-D3(BJ), in the DFT code. On 33 measured gas-phase bond lengths, PBE0-D3(BJ) is off by a mean of 0.009 Å (0.5%), and passes the marks that were set beforehand."], "members": [{"member": "TiCpMe3 (Z = Cp)", "PBE0-D3(BJ)": 2.082}, {"member": "Ti(MeCp)Me3 (Z = MeCp, methylcyclopentadienyl)", "PBE0-D3(BJ)": 2.085}, {"member": "TiMe4 (Z = Me)", "PBE0-D3(BJ)": 2.063}]}]}